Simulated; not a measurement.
{"formula": "Mn2NbGa", "space_group": "Fm-3m", "property": "optical response and colour of a metal", "method": {"name": "r²SCAN", "program": "dft", "known_error": "In our tests on 21 metals, its reflectance near 633 nm missed the measured one by 4 percentage points in the median, but by 19 to 28 in copper, TiN and AuAl₂, and in an earlier test by 38 in VN."}, "notes": ["The spectrum is that of independent particles, without local fields or spin–orbit coupling. The free electrons' damping isn't calculated, but taken as 0.1 eV. The transitions between bands are smeared by 0.1 eV, and their lifetimes, which would smooth peaks and dips, are left out.", "A reflectance is a flat surface's at normal incidence, and the colour is that of its mirror reflection in daylight. They and ε are means over polarisations. The film is free-standing and has that mean ε, and the sunlight is AM1.5G. The sphere is far smaller than the wavelength, and a value for a range is a mean over photon energy.", "These are the figures of the magnetic order that is given, and can change much with that order. The plasma energy and colour can be far off if the moments are false.", "The lowest plasmon is taken as the first energy at which ε₁ rises through zero with an ε₂ under 2, or under 5 if that zero is sharp. The strongest peak of energy loss can lie far higher. Over 8 eV ε₁ often grazes zero, so the plasmon can be many eV wide, and another zero could have counted. Its energy hasn't been tested against measurement.", "The remaining notes are on the crystal's structure and ground state.", "r²SCAN can give a metal moments that are too large, or that the real one lacks, and can choose the wrong order.", "r²SCAN's large moments on Mn made several metals' volumes over 5% too large in our tests."], "values": {"unscreened_plasma_energy_of_free_electrons_eV": 4.4, "lowest_plasmon_eV": 16.59, "interband_onset_eV": null, "reflectance_percent": {"450 nm": 50, "550 nm": 47, "633 nm": 55, "650 nm": 57}, "permittivity_at_633_nm": {"ε1": -0.87, "ε2": 21}, "interband_ε2": {"0.5 eV": 20, "0.75 eV": 19, "1 eV": 24, "1.25 eV": 24, "1.5 eV": 28, "2 eV": 19, "3 eV": 16, "5 eV": 11}, "plasmonic_quality_−ε1/ε2_at_633_nm": 0.04, "colour_CIELAB": {"L*": 75, "a*": 4, "b*": -1, "C*": 4}, "sunlight_absorbed_by_an_opaque_piece_percent": 46, "daylight_through_a_10_nm_film_percent": 25, "absorption_of_a_small_sphere_in_water_um2_per_um3": {"400 to 700 nm": 13, "700 to 1350 nm": 4.4}, "mean_interband_ε2_from_800_to_2500_nm": 23}, "structure": {"cell": {"a": 6.211}, "sites": [["Mn", "8c", 0.25, 0.25, 0.25], ["Nb", "4a", 0, 0, 0], ["Ga", "4b", 0.5, 0.5, 0.5]], "relaxed_in": "r²SCAN", "starting_structure": "a calculated one from the Materials Project"}, "ground_state": {"method": "r²SCAN", "program": "dft", "energy_above_hull_meV_per_atom": 51, "magnetic_order": "ferrimagnetic"}, "notes_on_the_results": {"notes": ["The mean ε₁ first rises through zero at 0.78 eV, but with an ε₂ of 24 that is too damped to count as a plasmon. The lowest zero that is sharp, or has little loss, is the plasmon at 16.59 eV.", "Up to 8 eV, the mean ε₂ of the transitions between bands has local peaks of 30 at 1.6 eV and 17 at 4.0 eV. It is already over 1 at 0.3 eV, the lowest energy that is looked at, so no onset is given. A clear window, in which it stays under 1 just above the plasmon, is looked for only where the plasmon lies under 5 eV.", "The absorption of a small sphere of it in water has no strong, clear peak between 0.5 and 5 eV, but rises to 47 μm² per μm³ by 5 eV. The sphere's plasmon needs ε₁ near −3.5 and a small ε₂."]}, "run_times": {"this_property": ["r²SCAN single point with independent-particle optics (4 atoms, 15×15×15 k-mesh, 66 bands, k·p interpolation between the k-points, spin-polarised): 57 s on 4 vCPUs (AMD EPYC)."]}}